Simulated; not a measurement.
{"formula": "TiTaVO6", "space_group": "P4_2nm", "property": "lattice thermal conductivity", "of": {"temperature_K": 300}, "method": {"name": "the phonons' Boltzmann equation with three-phonon, four-phonon and isotope scattering but none by spins, and wave-like tunnelling between branches, on forces from r²SCAN+U", "program": "The DFT code, phono3py 4.13 and FourPhonon 1.3, with our own scripts for the force constants", "known_error": "Our test against measurement left out runs that failed such a check."}, "notes": ["Ta and V are ordered here on sites with like surroundings, over which a real sample may mix them at random. The conductivity is the ordered model's. Scattering by disorder is left out, so the disordered alloy's may be several times lower, above all where it mixes unlike masses.", "Wavevectors q are in the reciprocal axes of the conventional cell.", "The values leave out spin–orbit coupling.", "The remaining notes are on the crystal's structure and ground state.", "In our tests on oxides, the gap in r²SCAN with a U missed measured ones by 0.5 eV on average, and was about as often too wide as too narrow.", "r²SCAN+U can choose the wrong magnetic order, or give one to a crystal that really has none."], "caution": "Some of these results are doubtful; see the notes after them.", "values": {"conductivity_W_per_m_K": null}, "structure": {"cell": {"a": 4.651, "c": 9.048}, "sites": [["Ti", "2a", 0, 0, 0], ["Ta", "2a", 0, 0, 0.3377], ["V", "2a", 0, 0, 0.6693], ["O", "4c", 0.1946, 0.1946, 0.1686], ["O", "4c", 0.1976, 0.1976, 0.84], ["O", "4c", 0.2012, 0.2012, 0.4989]], "relaxed_in": "r²SCAN+U (U = 1.4 eV on Ti and 1 eV on V)", "starting_structure": "a calculated one from the Alexandria database"}, "ground_state": {"method": "r²SCAN+U", "program": "dft", "energy_above_hull_meV_per_atom": 4, "magnetic_order": "antiferromagnetic"}, "notes_on_the_results": {"notes": ["The conductivity isn't settled, since the mesh of phonons is too coarse for it.", "The solution itself came to 4.81 W/(m K), as a mean over directions. That and the figures below may be far off, and count as no values. The force constants were fitted to the forces in 40 randomly displaced supercells, with Born charges found by perturbation theory with PBEsol+U, on the crystal as relaxed in that, with a U of 2.4 eV on V.", "By direction, the solution came to 4.65 W/(m K) in the plane of a and b, and 5.13 along c.", "The forces are those of the antiferromagnetic state that was calculated, at 0 K. Its spins or orbitals then have less symmetry than the crystal, so the fit averages the force constants over their domains, and misses the harmonic forces by 1.2%. Heat that the spins carry is left out, and so is their scattering of phonons. That scattering would lower the lattice's part, above all where the spins are disordered. In our test at 300 K, MnF₂, MnO and MnTe, and NiO and Fe₂O₃ with a U, came out at 0.7 to 1.4 times their measured conductivities, but Cr₂O₃ at 3.4 times.", "The heat capacity is 2.87 MJ/(m³ K). In displacements as large as classical thermal motion's, the cubic forces are 15% of the harmonic ones. The strongest bonds set that figure, which says little of a loosely held atom. Over all the modes, most of which carry little heat, the phonons' widths are on average 3.7% of their frequencies. Four-phonon collisions make 14% of the scattering of those that carry the heat.", "Half of the heat is carried by phonons below 80 cm⁻¹, and nine tenths below 256, in a spectrum that reaches 838. Half is carried by free paths of over 18 nm, in modes that hold 0.55% of the heat capacity. Half is carried by phonons that are faster than 3.4 km/s, and half by those that live longer than 5.1 ps. These medians follow whichever modes still carry the heat, so more scattering can raise them.", "By frequency, in steps of 50 cm⁻¹ from zero, the shares of the heat are 27, 39, 15, 4, 4, 5 and 2%, with 4% above 350. By branch, counted from the lowest at each wavevector, the first 6 carry 22, 11, 16, 9, 21 and 2%, and the other 48 together 19%.", "These are the 8 modes with the largest shares of the heat on this mesh of 405 wavevectors, each with its number of equivalent wavevectors, its frequency, speed and lifetime, and their joint share: branch 5 at q = (0, 0, 1/5), ×2, 61 cm⁻¹, 8.0 km/s, 25 ps, 7.1%; branch 5 at q = (1/9, 0, 1/5), ×8, 80 cm⁻¹, 6.9 km/s, 7.8 ps, 6.0%; branch 1 at q = (1/9, 0, 0), ×4, 30 cm⁻¹, 3.7 km/s, 44 ps, 5.9%; branch 1 at q = (1/9, 0, 1/5), ×8, 41 cm⁻¹, 3.5 km/s, 24 ps, 4.8%; branch 1 at q = (1/9, 1/9, 0), ×4, 30 cm⁻¹, 2.5 km/s, 72 ps, 3.9%; branch 3 at q = (1/9, 0, 0), ×4, 53 cm⁻¹, 6.0 km/s, 7.8 ps, 2.8%; branch 2 at q = (0, 0, 1/5), ×2, 29 cm⁻¹, 3.6 km/s, 49 ps, 2.8%; branch 1 at q = (0, 0, 1/5), ×2, 29 cm⁻¹, 3.6 km/s, 49 ps, 2.8%. The modes nearest Γ also stand for the longer waves that the mesh misses, so their shares, and those of the lowest frequencies, depend on the mesh.", "It would be 16% higher without four-phonon scattering, the same with one isotope of each element, and 1% lower by relaxation times, which treat every collision as resisting the flow. Tunnelling between modes gives 17% of it, or 0.79 W/(m K), which is left out of the shares of the heat above. Our own correction for the longest sound waves, which phono3py's mesh samples poorly, gives 14% of the conductivity. In grains of 100 nm, whose walls scatter every phonon, it is 3.61 W/(m K), or 75% as much. That includes 0.80 W/(m K) of tunnelling, which was calculated again with the walls' scattering added to the modes' widths. Of the heat in those grains, tunnelling aside, half is carried below 91 cm⁻¹ and nine tenths below 286, and the lowest three branches carry 41%. With tunnelling, the conductivity within such a grain is 3.66 W/(m K) along a, 3.66 along b and 3.51 along c. Tunnelling isn't calculated again for the mean values without four-phonon scattering and with one isotope of each element, but is held at 0.79 W/(m K).", "By the fitted force constants, the lowest optical mode at Γ is 56 cm⁻¹, moving the atoms mostly perpendicular to c, with 78% of its kinetic energy on Ta and 20% on Ti; and the lowest mode of the waves that double the cell, at Z, is 50 cm⁻¹, moving the atoms mostly perpendicular to c, with 74% of its kinetic energy on Ta and 15% on Ti. A mode can be low because its atoms are heavy, so these shares needn't show which atom is held most loosely.", "A separate calculation of its harmonic spectrum, by frozen waves, found no imaginary mode at its own wavevectors."]}, "run_times": {"this_property": ["Drawing of randomly displaced supercells: 3 s on 4 vCPUs (AMD EPYC).", "r²SCAN+U single point, 44 runs (spin-polarised): from 75 s (144 atoms, 4 k-points) to 7.6 min (180 atoms, 9 k-points) on 16 vCPUs (AMD EPYC), summing to 2.2 h.", "PBEsol+U single point, 2 runs (36 atoms, 24 k-points, spin-polarised): 24 to 29 s each on 4 vCPUs (AMD EPYC).", "PBEsol+U single point (36 atoms, 108 k-points, spin-polarised): 50 s on 16 vCPUs (AMD EPYC).", "PBEsol+U search for the lowest filling of the orbitals (36 atoms, 8 k-points, spin-polarised, light settings): 3.3 min on 4 vCPUs (AMD EPYC).", "PBEsol+U relaxation (36 atoms, 24 k-points, spin-polarised, 7 steps): 21 s on 16 vCPUs (AMD EPYC).", "PBEsol+U single point with band energies, 3 runs (36 atoms, 108 k-points, spin-polarised): from 52 s (bands at 27 k-points) to 67 s (bands at 67 k-points) on 16 vCPUs (AMD EPYC), summing to 3.0 min.", "PBEsol+U DFPT permittivity and Born charges with their ground state (36 atoms, 72 k-points, further k-points of its own for the field's response, spin-polarised): 3.1 min on 16 vCPUs (AMD EPYC).", "phono3py and FourPhonon, phonon Boltzmann transport with three-phonon scattering and randomly sampled four-phonon processes, after a fit of force constants to given forces (18 atoms, 405 three-phonon q-points): 3.8 min on 16 vCPUs (AMD EPYC).", "Together these used 39 vCPU-hours."]}}